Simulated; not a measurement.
{"formula": "RbKCoBr4", "space_group": "P2_1/m", "property": "electric field gradients and quadrupole couplings", "method": {"name": "r²SCAN+U+rVV10 (U = 2.3 eV on Co)", "program": "dft", "known_error": "In our tests on 74 crystals, none a known magnet or with a U, 83 quadrupole couplings lay typically 10% from the measured ones, but small ones can be far off, and in four salts with nearly degenerate d orbitals Fe's Mössbauer splittings were mostly 1.6 to 3 times too large."}, "notes": ["The gradients are for atoms at rest. Vzz is the tensor's principal value of largest size. A coupling is the size of eQVzz/h, for the isotope's tabulated quadrupole moment Q (Stone, IAEA, INDC(NDS)-0833, 2021). A site's number counts its element's sites in the structure's order.", "The gradients are those of the magnetic state, whose order, uneven filling of the orbitals or slight distortion can give a site a gradient or an asymmetry that the structure's symmetry forbids. Where it makes a site's atoms differ, the largest is given. An NQR line leaves out the hyperfine field of that order, which would split it.", "The remaining notes are on the crystal's structure and ground state.", "In our tests on five chlorides and bromides, the gap in r²SCAN with a U was up to 1.5 eV too narrow.", "r²SCAN+U+rVV10 can choose the wrong magnetic order, or give one to a crystal that really has none."], "caution": "The crystal's structure or ground state is in some doubt; see the notes after the results.", "values": {"sites": {"Rb": {"Vzz_1e21_V_per_m2": -1.4, "asymmetry": 0.42, "isotope": "87Rb", "quadrupole_coupling_size_MHz": 4.53, "highest_NQR_line_MHz": 2.33}, "K": {"Vzz_1e21_V_per_m2": -1.03, "asymmetry": 0.54, "isotope": "39K", "quadrupole_coupling_size_MHz": 1.49, "highest_NQR_line_MHz": 0.783}, "Co": {"Vzz_1e21_V_per_m2": 0.95, "asymmetry": 0.34, "isotope": "59Co", "quadrupole_coupling_size_MHz": 9.64, "highest_NQR_line_MHz": 2.04}, "Br1": {"Vzz_1e21_V_per_m2": 18.3, "asymmetry": 0.06, "Vzz_axis": "towards a neighbouring Co", "isotope": "79Br", "quadrupole_coupling_size_MHz": 136, "highest_NQR_line_MHz": 68.2}, "Br2": {"Vzz_1e21_V_per_m2": 18.5, "asymmetry": 0.16, "Vzz_axis": "towards a neighbouring Co", "isotope": "79Br", "quadrupole_coupling_size_MHz": 138, "highest_NQR_line_MHz": 69.5}, "Br3": {"Vzz_1e21_V_per_m2": 15.4, "asymmetry": 0.14, "Vzz_axis": "towards a neighbouring Co", "isotope": "79Br", "quadrupole_coupling_size_MHz": 115, "highest_NQR_line_MHz": 57.8}}}, "structure": {"cell": {"a": 7.106, "b": 7.361, "c": 9.428, "beta": 109.46}, "sites": [["Rb", "2e", 0.2154, 0.25, 0.4228], ["K", "2e", 0.288, 0.25, 0.9548], ["Co", "2e", 0.7078, 0.25, 0.797], ["Br", "2e", 0.891, 0.25, 0.0634], ["Br", "2e", 0.9127, 0.25, 0.6387], ["Br", "4f", 0.5161, 0.4943, 0.2601]], "relaxed_in": "r²SCAN+U+rVV10 (U = 2.3 eV on Co)", "starting_structure": "a calculated one from the Alexandria database"}, "ground_state": {"method": "r²SCAN+U+rVV10", "program": "dft", "energy_above_hull_meV_per_atom": 0, "magnetic_order": "antiferromagnetic"}, "notes_on_the_results": {"notes": ["By Löwdin's projections, Br1's p orbital along the axis of Vzz holds 1.79 electrons, and the two across it 1.94 each on average; Br2's p orbital along the axis of Vzz holds 1.79 electrons, and the two across it 1.94 each on average; Br3's p orbital along the axis of Vzz holds 1.79 electrons, and the two across it 1.93 each on average. These counts move charge from anions to cations, so they compare only between sites with like neighbours, and to about 0.03 electron. In our tests an imbalance of under 0.2 electron followed the gradient poorly.", "The remaining notes are on the crystal's structure and ground state.", "The electrons with a U may settle in several states, and this is the lowest that a search found in this cell."]}, "run_times": {"this_property": ["r²SCAN+U+rVV10 single point with electric field gradients (28 atoms, 45 k-points, spin-polarised): 62 s on 16 vCPUs (Intel Xeon).", "r²SCAN+U+rVV10 single point (28 atoms, 45 k-points, spin-polarised): 2.3 min on 16 vCPUs (Intel Xeon).", "Together these used 53 vCPU-minutes."]}}